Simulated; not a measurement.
{"formula": "LaI2F", "space_group": "P6_3/mmc", "property": "refractive index and optical absorption", "method": {"name": "r²SCAN+rVV10 by independent particles, moved to HSE06's gap, without excitons, local fields, phonons or spin–orbit coupling", "program": "dft", "known_error": "In our tests on 54 crystals with direct gaps over 1.2 eV, it missed the refractive index measured below the gap by 3% on average, while Abbe numbers were about a quarter too high, and absorption near the edge was often only half the measured."}, "notes": ["Local fields would lower the index and the absorption most for light polarised perpendicular to its layers. In our tests on four layered semiconductors, that index less the one within the layers was 0.2 to 0.6 too high, so a large birefringence may be half the real one, and a small one many times too small or of the wrong sign. If p, d or f levels of I form a band edge, spin–orbit coupling mixes them, which can brighten a weak or forbidden transition, though not one that parity forbids, and can shrink the spread between polarisations. r²SCAN+rVV10 misplaces the f levels of La, so the transitions from or to them are unreliable.", "The onsets share the error of HSE06's gap. In our tests on 150 semiconductors to which it gave 1 to 4 eV, HSE06 missed the measured gap by 0.3 eV on average, and was up to about 1 eV too narrow in ionic ones.", "The remaining notes are on the crystal's structure and ground state.", "The gap of a halide in r²SCAN+rVV10 is typically 25 to 35% too narrow, by our tests.", "With spin–orbit coupling a gap in r²SCAN+rVV10 is usually too narrow, so it needn't be nearer the real one than the gap without."], "caution": "Some of these results are doubtful; see the notes after them.", "values": {"refractive_index_at_long_wavelengths": 2.09, "electronic_permittivity": 4.35, "refractive_index_at_589_nm": 2.16, "refractive_index_at_589_nm_by_polarisation": {"across c": 2.14, "along c": 2.21}, "birefringence_at_long_wavelengths": 0.06, "birefringence_at_589_nm": 0.068, "abbe_number": 19, "onset_of_direct_absorption_at_1_per_μm_eV": 3.74, "onset_above_band_gap_eV": 0.04, "onset_of_direct_absorption_at_10_per_μm_eV": 4.25, "direct_absorption_at_589_nm_per_μm": 0, "efficiency_of_an_ideal_solar_cell_0.5_μm_thick_by_direct_absorption_percent": 0.4}, "structure": {"cell": {"a": 4.28, "c": 15.706}, "sites": [["La", "2b", 0, 0, 0.25], ["I", "4f", "1/3", "2/3", 0.6083], ["F", "2c", "1/3", "2/3", 0.25]], "relaxed_in": "r²SCAN+rVV10", "starting_structure": "a calculated one, made by putting other elements into a structure from the Materials Project or the Crystallography Open Database and relaxing it with the learned potential PET-OMat"}, "ground_state": {"method": "r²SCAN+rVV10", "program": "dft", "energy_above_hull_meV_per_atom": 0, "magnetic_order": "none"}, "notes_on_the_results": {"notes": ["Every transition is moved up by 0.71 eV, which makes the least direct gap 3.70 eV, as in HSE06. That is also its band gap.", "The transition across r²SCAN+rVV10's least direct gap, at Γ, is weak: its Kane energy 2|p|²/m is 0.79 eV, as a mean over polarisations (1.2 across c and 0.00 along c). That is summed over the 2 transitions within about 0.03 eV of the lowest. The first transition at that point whose mean Kane energy is 1 eV or more lies 0.12 eV higher.", "Some polarisation reaches 1 per μm at 3.72 eV, and at 3.81 eV all of them do, a spread of 0.09 eV. By axis, it is first reached at 3.72 eV across c and 3.81 eV along c.", "Up to 11 eV, the mean ε₂, smoothed by 0.1 eV, has peaks of 8.3 at 6.7 eV and 4.3 at 9.7 eV.", "Spin–orbit coupling, which is left out, narrows the least direct gap by 0.37 eV, and may move the onsets by as much."]}, "run_times": {"this_property": ["HSE06 single point with band energies (8 atoms, 54 k-points, bands at 2 k-points): 21 s on 16 vCPUs (AMD EPYC).", "r²SCAN+rVV10 single point with independent-particle optics (8 atoms, 98 k-points, 120 bands, k·p interpolation between the k-points): 61 s on 4 vCPUs (Intel Xeon).", "r²SCAN+rVV10 single point with independent-particle optics (8 atoms, 98 k-points, 1 k-point for the optics, 43 empty bands): 26 s on 4 vCPUs (Intel Xeon).", "Together these used 11 vCPU-minutes."]}}